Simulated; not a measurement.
{"material": "amorphous SiO₂/largely crystalline HfO₂ with an oxide layer of 50% Ce and 50% Cs, at 3.6×10¹⁴ cations/cm²", "family": "thinner and thicker dipole layers between amorphous silica and largely crystalline hafnia", "design": {"dopant": "Ce", "codopant": "Cs", "share": 50, "cations": 4}, "added_cations_1e14_per_cm2": {"Ce": 1.81, "Cs": 1.81}, "method": "Learned potentials made this structure. NEP89 quenched the two films, and PET-MAD relaxed them, and then, with every mass set to 25 u, melted the middle of the stack at 5000 K, held it at 3200 K for 4.5 ps, cooled it to 1400 K in 9 ps and then to 100 K, and relaxed it. r²SCAN at 500 eV (PAW, Γ point, dipole correction) then relaxed it for up to 12 steps, towards 0.12 eV/Å. Atoms tagged 0 stayed where the potentials put them, and those tagged 2 moved as one body. The undoped stacks' and crystalline oxides' values were calculated beforehand in the DFT code, with the same PAW files. A threshold shift is the vacuum step of a blank, which is the same stack with a layer of HfO₂, less this stack's. The blank's layer has as many cations as this one. What HSE06 adds to the blank is taken from a blank with eight. No cell was tested for whether bonds still join the silica to the hafnia.", "check_against_measurements": "At this dose the method failed its check. With La, Al and Y, mean shifts from the blank were 0.165 V off, where predicting no shift gives 0.166, though the three came out in the measured order. From the stack with no layer, which wasn't the check's zero, they were 0.05 V off. The measured values were interpolated or scaled from other doses, and the other elements and quantities are unchecked at this one. No measured shift was compared for Ce. No measured shift was compared for Cs.", "limits": "There is no silicon channel, gate metal or fixed charge, and the layer was put at the interface by hand. The potentials have no explicit long-range electrostatics. PET-MAD's energies favour large dipoles more than r²SCAN's do, so it probably exaggerates differences between layers. The slab's free faces can set its gap. The melt's height is fixed by an assumed volume for each oxide, which the added thickness mostly repeats.", "note": "This is one small glass. Its step scatters from glass to glass by 0.6 to 1.2 V, depending on the layer, so only the mean of many is a prediction. A state's shares are as the DFT code divides it among the atoms, and another division would give other shares.", "zero_of_the_shifts": "The blank only adds HfO₂ to HfO₂, which should shift nothing, yet its vacuum step lies 0.21 ± 0.05 V from that of the stack with no layer, for an unknown cause. So the zero of these shifts is unsure by about that much, and those from the blank were mostly more negative than the measured ones.", "threshold_shift_of_all_cells_V": {"mean": -0.886, "standard_error": 0.075, "cells": 119, "mean_from_the_stack_with_no_layer": -0.658}, "r2SCAN": {"vacuum_step_hafnia_less_silica_eV": -1.476, "slab_gap_eV": 1.304, "highest_filled_state_shares": {"O": 0.96, "Si": 0.0, "Hf": 0.04, "Cs": 0.0, "Ce": 0.0}, "lowest_empty_state_shares": {"O": 0.04, "Si": 0.0, "Hf": 0.0, "Cs": 0.0, "Ce": 0.95}, "threshold_shift_V": 0.105, "largest_force_left_eV_per_angstrom": 0.087, "dopants": {"Ce": {"effective_coordination_number": 4.83, "oxygen_bond_angstrom": 2.228, "share_of_its_oxygens_on_Si": 0.67, "share_of_its_oxygens_on_Hf": 0.44}, "Cs": {"effective_coordination_number": 7.88, "oxygen_bond_angstrom": 3.335, "share_of_its_oxygens_on_Si": 0.56, "share_of_its_oxygens_on_Hf": 0.5}}, "Si_O_Si_bridges": 44, "oxygens_on_one_Si": 9, "O_O_bonds": 0}, "structure_from_the_learned_potentials": {"cell_angstrom": [10.5, 10.5, 28.0], "elements": "O O O O O O O O O Si O O Si Si O Si Si Si O O O O O O O Si O O O O O Si O O O O O O O O O O Si Si Si O Si O O O Si O O O Si Si O O Si Si Si O Si O Si Si O O Si O Si Si O Hf O O O O O O O Hf Hf O O O Hf Hf O Hf O O O Hf Hf O Hf O O O Hf O O O O O O Hf O O O O Hf O O Hf O Hf Hf O O O O Hf O Hf O O O O O Hf O Hf Hf O Hf Hf O Hf O Hf O O Cs Cs O O Ce O O O Ce", "tags": "100100010010101110101101110110001101111000110010000000101110111110110000222121121221112121122211111112121211212221111122122112111222221221222122111111111", "positions_angstrom": [[2.908, 2.066, 10.254], [7.977, 2.748, 6.731], [0.426, 9.484, 7.314], [2.083, 9.344, 12.144], [2.584, 2.646, 5.604], [4.185, 0.449, 6.065], [9.515, 9.741, 5.127], [1.336, 5.923, 9.592], [2.039, 4.202, 7.63], [7.746, 1.691, 7.927], [9.997, 10.026, 12.096], [6.371, 1.012, 7.47], [2.347, 0.825, 9.323], [0.568, 9.525, 5.687], [6.268, 6.587, 10.027], [5.405, 5.282, 9.541], [1.668, 5.224, 12.661], [9.56, 9.828, 8.101], [5.556, 0.608, 9.994], [1.297, 8.131, 5.19], [10.25, 7.695, 11.281], [3.276, 10.029, 9.497], [8.597, 4.931, 5.49], [7.786, 8.119, 11.597], [7.551, 2.151, 9.484], [2.748, 2.302, 11.854], [0.085, 3.268, 6.102], [8.968, 5.985, 9.902], [5.156, 8.655, 10.625], [8.351, 9.051, 7.346], [9.152, 0.88, 7.931], [5.559, 10.349, 6.723], [4.183, 2.162, 12.652], [0.29, 5.285, 11.808], [2.138, 6.81, 7.366], [0.989, 0.377, 10.092], [9.637, 9.081, 9.485], [6.692, 1.702, 12.055], [2.421, 3.82, 12.264], [9.245, 4.48, 8.074], [2.243, 1.184, 7.756], [7.773, 6.522, 7.441], [10.467, 6.281, 10.516], [4.802, 0.697, 15.652], [9.147, 3.828, 6.566], [1.614, 5.299, 5.307], [5.44, 1.131, 12.934], [8.038, 7.598, 5.104], [1.598, 0.23, 5.354], [6.657, 4.666, 8.701], [1.607, 3.85, 6.112], [4.051, 5.562, 8.624], [10.165, 6.702, 6.47], [6.602, 9.758, 5.583], [7.008, 1.062, 10.564], [1.216, 6.734, 6.03], [1.539, 1.35, 12.414], [5.575, 7.07, 12.595], [4.851, 9.752, 9.486], [2.69, 1.112, 6.187], [6.288, 7.648, 11.239], [2.437, 4.092, 17.133], [9.099, 9.038, 11.021], [4.133, 9.734, 15.361], [1.001, 10.448, 11.683], [8.066, 5.465, 8.621], [5.031, 4.477, 10.886], [7.989, 10.345, 10.711], [8.619, 6.443, 6.068], [5.19, 9.317, 7.955], [2.451, 5.576, 8.378], [8.099, 9.102, 5.734], [5.466, 3.974, 21.078], [3.996, 7.474, 22.466], [2.701, 2.227, 22.841], [6.742, 6.944, 16.777], [5.143, 9.224, 22.891], [9.407, 5.434, 18.717], [0.406, 5.68, 16.762], [7.996, 3.975, 20.888], [3.492, 10.142, 17.979], [6.583, 5.724, 21.369], [1.332, 2.227, 21.366], [3.931, 2.269, 18.636], [1.431, 2.564, 19.062], [9.116, 2.749, 18.385], [1.333, 9.226, 21.364], [0.319, 3.938, 17.977], [10.394, 2.224, 22.892], [2.242, 1.852, 17.19], [9.115, 8.169, 18.305], [2.702, 9.228, 22.838], [2.7, 5.73, 22.84], [3.996, 0.474, 22.468], [7.875, 4.285, 18.872], [0.535, 2.646, 16.49], [2.246, 5.826, 15.837], [3.647, 1.798, 15.784], [6.474, 4.71, 14.29], [6.738, 5.866, 19.312], [7.55, 1.762, 17.446], [2.746, 7.476, 20.881], [0.971, 9.033, 19.13], [5.141, 5.723, 22.891], [2.538, 7.714, 14.919], [7.951, 5.727, 22.845], [4.84, 4.964, 17.917], [3.369, 4.187, 18.889], [0.216, 3.976, 21.079], [6.278, 9.32, 19.165], [0.217, 7.476, 21.078], [10.395, 9.226, 22.891], [9.247, 7.475, 22.471], [6.614, 2.08, 19.19], [2.512, 7.157, 17.477], [5.883, 5.237, 16.239], [2.912, 6.264, 12.488], [0.505, 7.045, 18.338], [3.995, 3.973, 22.469], [7.996, 0.475, 20.887], [0.441, 8.367, 16.613], [7.953, 2.227, 22.846], [7.998, 7.474, 20.887], [2.54, 8.955, 16.582], [4.143, 5.369, 15.173], [6.584, 2.226, 21.371], [1.51, 5.439, 19.233], [7.182, 3.736, 16.918], [5.859, 1.241, 14.513], [2.746, 0.476, 20.882], [5.468, 0.476, 21.079], [9.249, 0.474, 22.47], [0.218, 0.475, 21.075], [1.332, 5.727, 21.365], [4.9, 0.521, 18.93], [5.143, 2.224, 22.896], [6.584, 9.225, 21.368], [10.256, 9.847, 17.719], [5.47, 7.474, 21.078], [9.246, 3.975, 22.473], [7.952, 9.228, 22.844], [7.255, 7.668, 18.576], [2.744, 3.976, 20.884], [10.394, 5.726, 22.894], [9.547, 2.638, 13.873], [9.218, 7.202, 14.271], [4.957, 10.135, 12.721], [5.77, 0.732, 17.009], [4.878, 4.847, 12.997], [1.245, 5.16, 14.214], [1.312, 0.146, 16.671], [8.679, 0.286, 16.935], [3.673, 8.438, 13.142]]}, "structure_after_r2SCAN": {"cell_angstrom": [10.5, 10.5, 28.0], "elements": "O O O O O O O O O Si O O Si Si O Si Si Si O O O O O O O Si O O O O O Si O O O O O O O O O O Si Si Si O Si O O O Si O O O Si Si O O Si Si Si O Si O Si Si O O Si O Si Si O Hf O O O O O O O Hf Hf O O O Hf Hf O Hf O O O Hf Hf O Hf O O O Hf O O O O O O Hf O O O O Hf O O Hf O Hf Hf O O O O Hf O Hf O O O O O Hf O Hf Hf O Hf Hf O Hf O Hf O O Cs Cs O O Ce O O O Ce", "tags": "100100010010101110101101110110001101111000110010000000101110111110110000222121121221112121122211111112121211212221111122122112111222221221222122111111111", "positions_angstrom": [[2.824, 2.082, 10.232], [7.977, 2.748, 6.731], [0.426, 9.484, 7.314], [2.045, 9.366, 12.106], [2.584, 2.646, 5.604], [4.185, 0.449, 6.065], [9.515, 9.741, 5.127], [1.326, 5.938, 9.584], [2.039, 4.202, 7.63], [7.746, 1.691, 7.927], [9.95, 10.019, 12.088], [6.371, 1.012, 7.47], [2.306, 0.817, 9.313], [0.568, 9.525, 5.687], [6.23, 6.545, 10.078], [5.392, 5.254, 9.539], [1.554, 5.21, 12.636], [9.56, 9.828, 8.101], [5.509, 0.617, 9.983], [1.297, 8.131, 5.19], [10.213, 7.684, 11.283], [3.241, 10.027, 9.496], [8.597, 4.931, 5.49], [7.733, 8.106, 11.599], [7.537, 2.139, 9.496], [2.661, 2.304, 11.827], [0.085, 3.268, 6.102], [8.941, 5.999, 9.893], [5.127, 8.647, 10.589], [8.351, 9.051, 7.346], [9.152, 0.88, 7.931], [5.559, 10.349, 6.723], [4.094, 2.141, 12.596], [0.212, 5.239, 11.739], [2.138, 6.81, 7.366], [0.936, 0.366, 10.061], [9.595, 9.076, 9.488], [6.616, 1.659, 12.071], [2.353, 3.821, 12.266], [9.245, 4.48, 8.074], [2.243, 1.184, 7.756], [7.773, 6.522, 7.441], [10.445, 6.288, 10.489], [4.496, 0.732, 15.595], [9.147, 3.828, 6.566], [1.614, 5.299, 5.307], [5.331, 1.105, 12.914], [8.038, 7.598, 5.104], [1.598, 0.23, 5.354], [6.657, 4.666, 8.701], [1.607, 3.85, 6.112], [4.051, 5.562, 8.624], [10.165, 6.702, 6.47], [6.602, 9.758, 5.583], [6.961, 1.05, 10.564], [1.216, 6.734, 6.03], [1.454, 1.356, 12.39], [5.475, 7.076, 12.59], [4.816, 9.755, 9.474], [2.69, 1.112, 6.187], [6.224, 7.647, 11.248], [2.099, 4.12, 17.06], [9.054, 9.018, 11.022], [3.833, 9.77, 15.283], [0.942, 10.449, 11.652], [8.066, 5.465, 8.621], [4.983, 4.422, 10.859], [7.937, 10.331, 10.722], [8.619, 6.443, 6.068], [5.19, 9.317, 7.955], [2.451, 5.576, 8.378], [8.099, 9.102, 5.734], [5.057, 4.017, 21.015], [3.587, 7.518, 22.402], [2.292, 2.271, 22.777], [6.377, 7.01, 16.739], [4.734, 9.267, 22.828], [9.037, 5.485, 18.605], [0.092, 5.719, 16.664], [7.587, 4.019, 20.825], [3.136, 10.168, 17.901], [6.174, 5.767, 21.306], [0.923, 2.271, 21.302], [3.558, 2.296, 18.556], [1.07, 2.621, 18.97], [8.752, 2.8, 18.308], [0.924, 9.269, 21.3], [-0.052, 3.972, 17.88], [9.985, 2.267, 22.829], [1.898, 1.884, 17.104], [8.742, 8.206, 18.197], [2.293, 9.272, 22.775], [2.291, 5.774, 22.776], [3.587, 0.518, 22.405], [7.516, 4.327, 18.819], [0.198, 2.687, 16.395], [1.981, 5.849, 15.814], [3.323, 1.82, 15.696], [6.251, 4.761, 14.297], [6.361, 5.898, 19.247], [7.177, 1.809, 17.379], [2.337, 7.519, 20.818], [0.561, 9.089, 19.054], [4.732, 5.767, 22.827], [2.268, 7.733, 14.863], [7.542, 5.77, 22.781], [4.436, 5.024, 17.849], [2.986, 4.208, 18.836], [-0.193, 4.02, 21.016], [5.895, 9.351, 19.114], [-0.192, 7.52, 21.014], [9.986, 9.269, 22.828], [8.838, 7.519, 22.408], [6.242, 2.108, 19.131], [2.165, 7.211, 17.422], [5.549, 5.297, 16.222], [2.78, 6.27, 12.462], [0.125, 7.077, 18.24], [3.586, 4.017, 22.406], [7.587, 0.519, 20.823], [0.1, 8.393, 16.519], [7.544, 2.271, 22.782], [7.589, 7.518, 20.823], [2.19, 8.995, 16.512], [3.88, 5.431, 15.079], [6.175, 2.27, 21.307], [1.124, 5.476, 19.159], [6.794, 3.785, 16.891], [5.634, 1.258, 14.518], [2.337, 0.52, 20.819], [5.059, 0.52, 21.015], [8.84, 0.518, 22.406], [-0.192, 0.519, 21.011], [0.922, 5.771, 21.302], [4.528, 0.55, 18.874], [4.734, 2.268, 22.832], [6.175, 9.269, 21.305], [9.888, 9.874, 17.609], [5.061, 7.518, 21.014], [8.837, 4.019, 22.409], [7.543, 9.272, 22.78], [6.894, 7.711, 18.543], [2.335, 4.02, 20.821], [9.984, 5.77, 22.83], [9.374, 2.556, 13.739], [8.922, 7.064, 14.269], [4.872, 10.097, 12.715], [5.411, 0.754, 16.977], [4.734, 4.854, 12.948], [1.065, 5.142, 14.163], [0.96, 0.179, 16.584], [8.317, 0.346, 16.87], [3.553, 8.419, 13.178]]}, "run_times": ["melt and quench of 2 cells with the learned potential PET-MAD, 64 runs (153 atoms): 3,071 to 5,132 s each on 4 vCPUs (AMD EPYC, Intel Xeon).", "r²SCAN relaxation, 125 runs (153 atoms): 310 to 4,930 s each on 16 vCPUs (AMD EPYC, Intel Xeon).", "HSE06 single point, 4 runs (153 atoms): 398 to 984 s each on 16 vCPUs (AMD EPYC, Intel Xeon).", "r²SCAN relaxation, with no result as it passed its time limit: 21,604 s on 16 vCPUs (AMD EPYC)."]}